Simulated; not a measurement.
{"formula": "NaTl2AgSe2", "space_group": "Ibam", "property": "orbital make-up of the electronic states", "method": {"name": "r²SCAN+rVV10, with Löwdin's projections of the states", "program": "our DFT code", "known_error": "In our tests on 61 crystals, our DFT code and VASP agreed within 0.05 eV on a centre and 1 point on a share nine times in ten, but another choice of orbitals often changes a share by 10 to 60% of itself, and typically moves a centre by 0.1 eV, or by 0.3 for an early metal's d and 0.7 for a metal's p."}, "notes": ["Our DFT code projects the states on free atoms' orbitals, made orthogonal by Löwdin's method, and our own script averages over energy, so counts and shares are approximate.", "A shell's centre is the mean energy of the middle 80% of its filled states, over all its element's atoms, and its marks are the means around their 10% and 90% points. Its count includes its share of the bonds, so a formally empty shell has one too.", "Energies are from the valence-band top, and states are counted down to −12 eV, or −17 for Tl 6s, Tl 6p and Se 4p. A shell may have gaps between its marks, so its centre is a mean and needn't be a level. Weight in a distant band can pull a mark far out, and the centre too.", "The shares of the highest filled and the lowest empty state are means over any states that are degenerate with them. Those within 0.3 eV can differ, since a flatter band nearby can outweigh that state.", "The rest of the states lies in shells that aren't named, such as most elements' outer s, or in no orbital, as between the atoms. Most metals' empty p shells aren't projected on, so their neighbours' counts and shares take in part of that weight.", "These states are calculated without spin–orbit coupling, which would split Se 4p and Tl 6p.", "The remaining notes are on the crystal's structure and ground state.", "r²SCAN+rVV10 puts Cu's and Ag's filled d levels too high, so such a compound's gap is typically 0.6 to 1.1 eV too narrow, and can close.", "With spin–orbit coupling a gap in r²SCAN+rVV10 is usually too narrow, so it needn't be nearer the real one than the gap without."], "values": {"filled_shells": {"Tl 6s": {"electrons_per_atom": 1.9, "centre_eV": -4.88, "lower_mark_eV": -6.2, "upper_mark_eV": -1.0}, "Tl 6p": {"electrons_per_atom": 1.1, "centre_eV": null, "lower_mark_eV": null, "upper_mark_eV": -1.0}, "Ag 4d": {"electrons_per_atom": 9.8, "centre_eV": -3.64, "lower_mark_eV": -4.3, "upper_mark_eV": -1.9}, "Se 4p": {"electrons_per_atom": 4.8, "centre_eV": -1.97, "lower_mark_eV": -4.7, "upper_mark_eV": -0.5}}, "shares_within_0.3_eV_of_the_valence_band_top_percent": {"Se 4p": 72, "Tl 6s": 13, "Ag 4d": 9, "Tl 6p": 3, "the rest": 3}, "shares_within_0.3_eV_of_the_conduction_band_bottom_percent": {"Tl 6p": 62, "Se 4p": 9, "Tl 6s": 2, "the rest": 28}, "shares_of_the_highest_filled_state_percent": {"Se 4p": 74, "Tl 6s": 15, "Ag 4d": 8, "Tl 6p": 1, "the rest": 2}, "shares_of_the_lowest_empty_state_percent": {"Tl 6p": 65, "Se 4p": 4, "the rest": 30}}, "structure": {"cell": {"a": 6.525, "b": 14.879, "c": 6.451}, "sites": [["Na", "4a", 0, 0, 0.25], ["Tl", "8j", 0.2331, 0.3259, 0], ["Ag", "4b", 0.5, 0, 0.25], ["Se", "8j", 0.2376, 0.6093, 0]], "relaxed_in": "r²SCAN+rVV10", "starting_structure": "a calculated one from the Alexandria database"}, "ground_state": {"method": "r²SCAN+rVV10", "program": "our DFT code", "energy_above_hull_meV_per_atom": 43, "magnetic_order": "none"}, "notes_on_the_results": {"notes": ["Part of Tl 6p lies far down, among the s bands, which pull its lower mark down to −11.5 eV, and can pull its centre too, which comes out at −3.56 eV, so neither is given as a value."]}, "run_times": {"this_property": ["Our DFT code, r²SCAN+rVV10 single point with density of states (12 atoms, 5×5×5 k-mesh, 10×10×10 k-mesh for the density of states): 70 s on 16 vCPUs (Intel Xeon)."]}}